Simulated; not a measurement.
{"formula": "Ti3O3N2", "space_group": "Cmcm", "property": "point defect", "of": {"defect": "Cr on Ti's site", "site": ["Ti", "8f", 0, 0.1433, 0.5528]}, "method": {"name": "r²SCAN supercell at one k-point, searched from several starting structures in PBEsol, relaxed in VASP, given its energies by single points in our DFT code, corrected for its size, and set against HSE06's band edges", "program": "VASP 6.6.1 for the supercells' structures, with our DFT code for their energies, our DFT code for the band edges and the permittivity, and pydefect 0.10.1 for the correction", "known_error": "Twenty-nine levels of Ti to Cu, nearly all in tetrahedral semiconductors, were 0.2 eV from measured ones on average, but both in gaps of over 3.5 eV were 0.8 too high; formation energies were 0.5 eV off for Schottky and Frenkel pairs, nearly all in halides, and a like calculation of neutral oxygen vacancies was 0.8 eV off. All those tests but the oxygen vacancies' had VASP's energies for the supercells, and not our DFT code's. The cells weren't relaxed again in our DFT code, which would usually change the energies only slightly. A capture's relaxation and emission peak are more sensitive to that."}, "notes": ["Where Cr has a partly filled d or f shell, its levels are less sure, since r²SCAN misplaces such a shell.", "Only the nearest neighbours are listed, so longer bonds may be left out. In such a compound of Ti, HSE06's gap may be too wide as well as too narrow, and the levels' depths err with it. The edges' error also passes into the formation energies of charged states, and of those with a shallow or localised carrier.", "The remaining notes are on the crystal's structure and ground state.", "The gap in r²SCAN is typically 20 to 30% too narrow, by our tests."], "caution": "Some of these results are doubtful; see the notes after them.", "structure": {"cell": {"a": 3.814, "b": 9.749, "c": 9.833}, "sites": [["Ti", "4c", 0, 0.1992, 0.25], ["Ti", "8f", 0, 0.1433, 0.5528], ["O", "4c", 0, 0.7511, 0.25], ["O", "8f", 0, 0.0449, 0.118], ["N", "8f", 0, 0.3071, 0.0772]], "relaxed_in": "r²SCAN", "starting_structure": "a calculated one from the Materials Project"}, "values": {"host_band_gap_eV": 2.73, "stable_charges": [2, 1, 0, -1], "transition_levels": [{"charges": "+2/+1", "above_valence_band_eV": 0.71, "below_conduction_band_eV": 2.02}, {"charges": "+1/0", "above_valence_band_eV": 1.07, "below_conduction_band_eV": 1.66}, {"charges": "0/-1", "above_valence_band_eV": 1.36, "below_conduction_band_eV": 1.38}], "formation_energy_with_fermi_level_at_valence_band_top_eV": {"+2": -0.49, "+1": 0.22, "0": 1.29, "-1": 2.65}, "formation_energy_with_fermi_level_in_mid_gap_eV": 1.28, "growth_for_these_energies": {"chemical_potentials_from_elements_at_0_K_eV": {"Cr": -1.73, "Ti": -3.98}, "in_equilibrium_with": ["the phases into which the crystal would decompose, in its place", "solid Ti₈N₉ from our own calculations", "solid TiO₂ from the Materials Project", "solid CrN from the Materials Project"]}, "unpaired_electrons": {"+2": 0, "+1": 1, "0": 2, "-1": 3}, "capture_of_a_carrier": {"charge_before": 0, "captures": "electron", "zero_phonon_line_eV": 1.38, "relaxation_energy_eV": 0.67, "mean_phonon_energy_meV": 67, "huang_rhys_factor": 10.1, "classical_barrier_to_nonradiative_capture_eV": 0.18, "emission_peak_if_radiative_eV": 0.7, "emission_width_at_300_K_eV": 0.54}}, "ground_state": {"method": "r²SCAN", "program": "our DFT code", "energy_above_hull_meV_per_atom": 14, "magnetic_order": "none"}, "notes_on_the_results": {"notes": ["Charges from +2 to −4 were calculated, in a supercell of 80 atoms whose images lie 9.7 Å apart. There, at one mean-value k-point, away from Γ, VASP relaxed 37 defect structures with PBEsol, and then, with r²SCAN, the best at each charge that the defect held. A relaxation stops, often at its first step in the second functional, once it is predicted to gain under 4 meV more in the first or 8 meV in the second, and that gain is counted. One that runs out of steps may have up to 50 meV left. The size correction (after Kumagai and Oba) uses a static permittivity of 22 to 58 by axis. Of two sites it is on the one that is lowest at a charge of +2, by 0.79 eV in PBEsol. Its other charges were started only there, and on another site its levels may differ.", "Aligned by the mean electrostatic potential, HSE06's valence-band top lies 0.39 eV below r²SCAN's, and its conduction-band bottom 0.50 eV above r²SCAN's, whose gap is 1.85 eV with the supercell's settings. Unless it is said below, a deep level stays put while those edges move, so its depth changes by that edge's shift.", "The formation energies and levels are from single points in our DFT code with r²SCAN, at the same k-point, on the structures that VASP relaxed: the perfect cell's and the defect's at charges of +2, +1, 0, −1 and −2. The elements' energies are our DFT code's too, as the chemical potentials are. The structures, the spins, the orbitals that decide which states count and the relaxation that follows a capture are VASP's. So are r²SCAN's own gap and band edges above.", "At a charge of +2, it has 1 O at 1.73 Å and 3 N at 1.73 to 1.80 Å, where Ti had 3 O at 1.93 to 2.20 Å and 3 N at 1.98 to 2.05 Å (of which 2 O are now 2.24 to 2.65 Å away), and lies 0.4 Å off the site. At a charge of +1, with one unpaired electron and 80% of the atoms' spin on one Cr, it has 3 N at 1.70 to 2.02 Å and 2 O at 1.79 to 1.96 Å, where Ti had 3 O at 1.93 to 2.20 Å and 3 N at 1.98 to 2.05 Å (of which 1 O is now 2.42 Å away). At a charge of 0, with two unpaired electrons and 87% of the atoms' spin on one Cr, it has 3 O at 1.80 to 2.34 Å and 3 N at 1.92 to 2.04 Å, where Ti had 3 O at 1.93 to 2.20 Å and 3 N at 1.98 to 2.05 Å. At a charge of −1, with three unpaired electrons and 89% of the atoms' spin on one Cr, it has 3 O at 1.96 to 2.13 Å and 3 N at 2.00 to 2.07 Å, where Ti had 3 O at 1.93 to 2.20 Å and 3 N at 1.98 to 2.05 Å.", "By these energies the crystal can't form from N₂ and O₂ at 1000 K and 1 bar (−1.03 eV for N and −1.10 eV for O), so, of the growths that its competing phases allow, the one that needs the least of those gases is taken, whether or not it is the best. These energies put the crystal 13 meV per atom above its competing phases of other formulas, which is within the functional's error, so it is taken as level with them, which narrows the chemical potentials' range or fixes them.", "At a charge of 0 the defect can capture an electron from the conduction-band bottom, which frees 1.38 eV. The atoms then move, by 1.7 amu^½ Å in mass-weighted distance, and give 0.67 eV to phonons, so the emission peaks at 0.70 eV. Of that relaxation, 0.21 eV is the correction for the cell's size, mostly for the ions' polarisation beyond it. The motion and its forces are only those within the cell. By the forces that set off that motion, the phonons' mean energy is 67 meV, and so the Huang–Rhys factor is 10. That makes the band 0.50 eV wide at half its height in the cold, and 0.54 eV at 300 K. The two states' parabolas cross 0.18 eV up, which is the classical barrier to capture without light. Any error in HSE06's gap passes into these energies. Stiff modes rule the phonons' mean energy, so the Huang–Rhys factor is a lower bound. This isn't the light of a transition within Cr's own d or f shells, which wasn't calculated. In our tests in GaN, this method's emission peaks were 0.15 to 0.9 eV too low.", "With the Fermi level at the valence-band top, the formation energy is 6.82 eV at a charge of −2. By these runs that charge is never stable, and in a larger cell the defect may not keep it.", "With the Fermi level less than 0.25 eV above the valence-band top, or less than 0.09 eV below the conduction-band bottom, its energy is below zero, so it would form until it had pushed the Fermi level back.", "Another form of this crystal is 4 meV per atom lower, so this one may be unstable to a distortion that this supercell can't hold."]}, "run_times": {"this_property": ["Our DFT code, r²SCAN single point, 7 runs: from 15 s (16 atoms, 48 k-points) to 2.8 min (80 atoms, 1 k-point, spin-polarised, charged cell) on 4 vCPUs (Intel Xeon), summing to 9.6 min.", "Our DFT code, HSE06 single point with band energies (16 atoms, 81 k-points, bands at 3 k-points): 98 s on 16 vCPUs (AMD EPYC).", "Our DFT code, r²SCAN single point with band energies (16 atoms, 108 k-points, bands at 4 k-points): 11 s on 4 vCPUs (AMD EPYC).", "Our DFT code, r²SCAN DFPT Γ-point phonons, permittivity and Born charges with their ground state (16 atoms, 80 k-points, further k-points of its own for the field's response): 36 s on 16 vCPUs (AMD EPYC).", "pydefect, finite-size charge corrections, 36 runs: 2 to 4 s each on 4 vCPUs, summing to 1.8 min.", "Its runs, timed or not, include those on the perfect crystal, and any on an element, but not those behind its hull of competing phases."]}}